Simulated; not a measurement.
{"formula": "BaPdO3", "space_group": "C2/m", "property": "orbital make-up of the electronic states", "method": {"name": "r²SCAN, with Löwdin's projections of the states", "program": "our DFT code", "known_error": "In our tests on 61 crystals, our DFT code and VASP agreed within 0.05 eV on a centre and 1 point on a share nine times in ten, but another choice of orbitals often changes a share by 10 to 60% of itself, and typically moves a centre by 0.1 eV, or by 0.3 for an early metal's d and 0.7 for a metal's p."}, "notes": ["Our DFT code projects the states on free atoms' orbitals, made orthogonal by Löwdin's method, and our own script averages over energy, so counts and shares are approximate.", "A shell's centre is the mean energy of the middle 80% of its filled states, over all its element's atoms, and its marks are the means around their 10% and 90% points. Its count includes its share of the bonds, so a formally empty shell has one too.", "What a shell has below the lowest energy that is counted, as in the 2s bands of N, O and F, is left out, so its count can be short.", "Energies are from the valence-band top, and states are counted down to −12 eV, or −17 for Ba 5p. A shell may have gaps between its marks, so its centre is a mean and needn't be a level. Weight in a distant band can pull a mark far out, and the centre too.", "The shares of the highest filled and the lowest empty state are means over any states that are degenerate with them. Those within 0.3 eV can differ, since a flatter band nearby can outweigh that state.", "The rest of the states lies in shells that aren't named, such as most elements' outer s, or in no orbital, as between the atoms. Most metals' empty p shells aren't projected on, so their neighbours' counts and shares take in part of that weight.", "The empty d shell of Ba is projected on for the shares, and not for the counts.", "The d shell of Ba is wide enough to take in part of the neighbours' states, so its weight in the filled states can be too high.", "These states are calculated without spin–orbit coupling, which would split Ba 5p."], "caution": "The crystal's structure or ground state is in some doubt; see the notes after the results.", "structure": {"cell": {"a": 10.007, "b": 5.732, "c": 15.333, "beta": 103.25}, "sites": [["Ba", "4i", 0.128, 0, 0.4272], ["Ba", "4i", 0.2857, 0, 0.7505], ["Ba", "4i", 0.3472, 0, 0.0785], ["Pd", "2a", 0, 0, 0], ["Pd", "2d", 0, 0.5, 0.5], ["Pd", "4i", 0.0286, 0, 0.1786], ["Pd", "4i", 0.4084, 0, 0.3215], ["O", "4i", 0.1397, 0, 0.9253], ["O", "4i", 0.198, 0, 0.2779], ["O", "4i", 0.4008, 0, 0.601], ["O", "8j", 0.0717, 0.2567, 0.7691], ["O", "8j", 0.0922, 0.2254, 0.0967], ["O", "8j", 0.1174, 0.2699, 0.5826]], "relaxed_in": "r²SCAN", "starting_structure": "a calculated one from the Alexandria database"}, "values": {"filled_shells": {"Ba 5p": {"electrons_per_atom": 5.9, "centre_eV": -10.95, "lower_mark_eV": -11.3, "upper_mark_eV": -9.7}, "Pd 4d": {"electrons_per_atom": 7.9, "centre_eV": -3.92, "lower_mark_eV": -6.1, "upper_mark_eV": -0.7}, "O 2p": {"electrons_per_atom": 5.0, "centre_eV": -2.65, "lower_mark_eV": -5.7, "upper_mark_eV": -0.6}}, "shares_within_0.3_eV_of_the_valence_band_top_percent": {"O 2p": 61, "Pd 4d": 32, "Ba 5d": 3, "the rest": 4}, "shares_within_0.3_eV_of_the_conduction_band_bottom_percent": {"O 2p": 46, "Pd 4d": 43, "Ba 5d": 3, "the rest": 8}, "shares_of_the_highest_filled_state_percent": {"O 2p": 63, "Pd 4d": 31, "Ba 5d": 2, "the rest": 4}, "shares_of_the_lowest_empty_state_percent": {"Pd 4d": 45, "O 2p": 42, "Ba 5d": 4, "the rest": 9}}, "ground_state": {"method": "r²SCAN", "program": "our DFT code", "energy_above_hull_meV_per_atom": 26, "magnetic_order": "none"}, "notes_on_the_results": {"notes": ["The highest energy at which Ba 5p holds most of the states is −10.53 eV, and the next band begins 3.90 eV above that.", "The remaining notes are on the crystal's structure and ground state.", "The crystal lies 26 meV per atom above another structure of this formula, one built by analogy with a form of BaMnO₃, in space group P6_3cm.", "In our tests on compounds of Rh, Ir, Pd, Pt or Au with oxygen or a halogen, so narrow a gap in r²SCAN was typically 45 to 65% narrower than HSE06's, which may itself be too wide."]}, "run_times": {"this_property": ["Our DFT code, r²SCAN single point with density of states, 2 runs (30 atoms, 5×5×5 k-mesh, 12×12×12 k-mesh for the density of states): 16 to 17 min each on 16 vCPUs (Intel Xeon).", "Of these, the runs added for the analysis of the shells (methods run: r²SCAN) used 4.6 vCPU-hours.", "Of these, the runs added for the analysis of the band edges (methods run: r²SCAN) used 4.3 vCPU-hours.", "A calculation may also rest on runs that weren't added for it."]}}